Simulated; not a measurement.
{"formula": "Nb5Ge3B", "space_group": "P6_3/mcm", "property": "Raman spectrum", "method": {"name": "harmonic modes at Γ, from force constants by perturbation theory in r²SCAN", "program": "The DFT code, with our own scripts for the modes and their symmetries", "known_error": "In our tests on 8 metals, half of 23 measured Raman lines were met within 2.1%, but three were 13 to 15% off."}, "notes": ["The lines' areas aren't calculated.", "The k-points can move a metal's low modes far: in our tests a denser mesh raised one by half in one metal, and made a large imaginary one real in another."], "caution": "Some of these results are doubtful; see the notes after them.", "values": {"lines_allowed_by_symmetry": 10, "strongest_line_cm-1": null, "strongest_line_percent_of_area": null, "strongest_line_efficiency_1e-9_per_cm_per_sr": null, "total_efficiency_1e-9_per_cm_per_sr": null, "lines": [{"frequency_cm-1": 119, "symmetry": "E1g", "kinetic_energy_and_motion": "Ge 67%, Nb 33%"}, {"frequency_cm-1": 129, "symmetry": "E2g", "kinetic_energy_and_motion": "Nb 60%, Ge 40%"}, {"frequency_cm-1": 158, "symmetry": "E1g", "kinetic_energy_and_motion": "Nb 98%"}, {"frequency_cm-1": 187, "symmetry": "E2g", "kinetic_energy_and_motion": "Nb 91%"}, {"frequency_cm-1": 196, "symmetry": "A1g", "kinetic_energy_and_motion": "Ge 64%, Nb 36%"}, {"frequency_cm-1": 197, "symmetry": "E2g", "kinetic_energy_and_motion": "Nb 81%, Ge 19%"}, {"frequency_cm-1": 244, "symmetry": "E1g", "kinetic_energy_and_motion": "Nb 69%, Ge 31%"}, {"frequency_cm-1": 248, "symmetry": "A1g", "kinetic_energy_and_motion": "Nb 64%, Ge 36%"}, {"frequency_cm-1": 249, "symmetry": "E2g", "kinetic_energy_and_motion": "Ge 60%, Nb 40%"}, {"frequency_cm-1": 257, "symmetry": "E2g", "kinetic_energy_and_motion": "Ge 72%, Nb 28%"}], "optical_modes_by_where_symmetry_allows_them": {"Raman": "2A1g + 3E1g + 5E2g", "infrared": "3A2u + 5E1u", "neither Raman nor infrared": "3A2g + B1g + 4B1u + 2B2g + 2B2u + 4E2u"}}, "structure": {"cell": {"a": 7.743, "c": 5.325}, "sites": [["Nb", "4d", "1/3", "2/3", 0], ["Nb", "6g", 0.2442, 0, 0.25], ["Ge", "6g", 0.5993, 0, 0.25], ["B", "2b", 0, 0, 0]], "relaxed_in": "r²SCAN", "starting_structure": "a calculated one from the Materials Project"}, "ground_state": {"method": "r²SCAN", "program": "dft", "energy_above_hull_meV_per_atom": 0, "magnetic_order": "none"}, "notes_on_the_results": {"notes": ["In r²SCAN the crystal has no gap, so any laser would be in resonance.", "A separate calculation of its harmonic spectrum, by frozen waves, found no imaginary mode at its own wavevectors."]}, "run_times": {"this_property": ["r²SCAN DFPT Γ-point phonons with their ground state (18 atoms, 490 k-points): 48 min on 16 vCPUs (Intel Xeon)."]}}